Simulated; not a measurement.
{"formula": "Cs2AgF5", "space_group": "P4/mmm", "property": "relaxed structure and formation energy", "method": {"name": "r²SCAN", "program": "dft", "known_error": "On oxides and halides in our tests, it missed measured formation enthalpies by 0.07 eV per atom and volumes by 1% on average. Its competing phases and elements may have used any of our builds. Put on one zero, their energies agreed within 0.13 meV per atom in nine of ten, but about one magnetic run in fifty ended in another state."}, "notes": ["A learned potential took the relaxation's first steps, and DFT finished it. No distortion of lower symmetry was looked for, except any that an order of spins or orbitals brings, so the crystal may be unstable against one.", "The hull is built from a list of measured and predicted phases of these elements, in the same method. Most of those were relaxed by a learned potential and then loosely by DFT, which in a few left the potential's cell as it was.", "In our tests the cohesive energies of 22 transition metals missed by 0.4 eV per atom on average, and a compound carries its elements' errors in proportion.", "The states at the Fermi level are averaged over about 0.1 eV.", "A label such as F1 counts that element's sites, in the structure's order.", "The formation energy is relative to bcc Cs, fcc Ag and F₂ molecules.", "Without a U, r²SCAN can turn an insulating oxide or halide with moments into a metal.", "r²SCAN can give a metal moments that are too large, or that the real one lacks, and can choose the wrong order."], "values": {"formation_energy_eV_per_atom": -2.172, "energy_above_hull_meV_per_atom": 14, "cohesive_energy_eV_per_atom": 3.25, "band_gap_eV": 0.0, "states_at_fermi_level_per_eV_per_atom": 0.6, "unenhanced_sommerfeld_coefficient_mJ_per_K2_per_mol_of_atoms": 1.41, "density_g_per_cm3": 4.34, "volume_Å3_per_atom": 22.42, "magnetic_order": "ferromagnetic", "kind_of_order_is_decided_in_this_method": true, "net_moment_μB_per_formula_unit": 0.88, "dimensions_of_bonding": 3, "is_polar": false, "nearest_neighbours_Å": {"Ag–F": 2.0, "Cs–F": 3.17}, "neighbours": {"Cs": "10 F at 3.17 Å", "Ag": "6 F (4 at 2.00 and 2 at 2.23 Å) [AgF₆ octahedron, uneven bonds]", "F1": "2 Ag at 2.23 Å (180° apart) and 4 Cs at 3.17 Å", "F2": "1 Ag at 2.00 Å and 4 Cs at 3.17 Å"}, "shortest_distances_of_other_pairs_Å": {"Cs–Ag": 3.88}, "lowest_mixture_of_other_formulas": [{"formula": "Cs4Ag3F12", "space_group": "Im-3", "share_of_atoms": 0.594, "formation_energy_eV_per_atom": -2.097, "structure_is_from": "our own calculations"}, {"formula": "Cs2AgF6", "space_group": "C2/m", "share_of_atoms": 0.281, "formation_energy_eV_per_atom": -2.033, "structure_is_from": "our own calculations"}, {"formula": "CsF", "space_group": "Fm-3m", "share_of_atoms": 0.125, "formation_energy_eV_per_atom": -2.856, "structure_is_from": "the Materials Project"}], "energy_above_that_mixture_meV_per_atom": 2}, "structure": {"cell": {"a": 6.348, "c": 4.451}, "sites": [["Cs", "2e", 0, 0.5, 0.5], ["Ag", "1a", 0, 0, 0], ["F", "1b", 0, 0, 0.5], ["F", "4j", 0.2233, 0.2233, 0]], "relaxed_in": "r²SCAN", "before_relaxation": {"source": "a calculated one, made by putting other elements into a structure from the Materials Project or the Crystallography Open Database and relaxing it with the learned potential PET-OMat", "space_group": "P4/mmm", "cell": {"a": 6.573, "c": 4.425}, "sites": [["Cs", "2e", 0, 0.5, 0.5], ["Ag", "1a", 0, 0, 0], ["F", "1b", 0, 0, 0.5], ["F", "4j", 0.22, 0.22, 0]]}}, "notes_on_the_results": {"notes": ["Through its 6 F, Ag shares corners with 2 Ag (Ag–F–Ag 180°). That count leaves out Cs.", "The crystal lies 14 meV per atom above another structure of this formula, one built by analogy with a form of Cs₂BiF₅, in space group Pna2_1. That structure has a formation energy of −2.186 eV per atom and 20.1 Å³ per atom, and is listed with 32 atoms in its primitive cell. On its own mesh of k-points, that structure's gap is 0.8 eV in r²SCAN (a full calculation, which looks between those k-points, may find it up to 1 eV narrower, or closed)."]}, "run_times": {"relaxation_and_ground_state": ["The learned potential PET-MAD, first guess at the structure, which DFT may not use (8 atoms): 7 s on 4 vCPUs (AMD EPYC).", "r²SCAN single point, 17 runs: from 4 s (8 atoms, 175 k-points, light settings) to 29 s (8 atoms, 504 k-points, spin-polarised) on 4 vCPUs (Intel Xeon), summing to 3.6 min.", "r²SCAN single point, 3 runs (spin-polarised): from 12 s (32 atoms, 32 k-points, light settings) to 46 s (32 atoms, 128 k-points) on 16 vCPUs (Intel Xeon), summing to 82 s.", "r²SCAN relaxation, 5 runs (spin-polarised): from 11 s (8 atoms, 200 k-points, 6 steps) to 39 s (32 atoms, 128 k-points, 5 steps) on 16 vCPUs, summing to 2.0 min.", "r²SCAN single point with band energies (8 atoms, 512 k-points, bands at 138 k-points, spin-polarised): 19 s on 16 vCPUs (Intel Xeon).", "r²SCAN single point with band energies (8 atoms, 512 k-points, bands at 12 k-points, spin-polarised): 29 s on 4 vCPUs (Intel Xeon).", "Together these used 75 vCPU-minutes."]}}